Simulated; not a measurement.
{"formula": "Ti5Zn2Ga", "space_group": "I4/mmm", "property": "plasma frequency and Fermi velocity", "method": {"name": "r²SCAN", "program": "The DFT code and BoltzTraP2 26.3.1", "known_error": "In our tests on 28 metals, its plasma frequencies missed the measured ones by 13% in the median and were mostly too high, most of all in the magnets Fe and FeSn, at 1.7 and 2.6 times the measured."}, "notes": ["BoltzTraP2 interpolated the bands from 918 irreducible k-points. The sums over the Fermi surface are at 300 K, without spin–orbit coupling. The plasma frequency is Drude's, unscreened. All electrons are taken to have one mean free path λ, which isn't calculated. Correlations that make electrons heavier are left out.", "These are the figures of the magnetic order that is given, and can change much with that order.", "The remaining notes are on the crystal's structure and ground state.", "r²SCAN can give a metal moments that are too large, or that the real one lacks, and can choose the wrong order."], "caution": "The crystal's structure or ground state is in some doubt; see the notes after the results.", "values": {"plasma_frequency_eV": 3.42, "rms_fermi_velocity_1e5_m_per_s": 3.36, "resistivity_times_mean_free_path_1e-16_ohm_m2": 15.4, "lowest_plasma_frequency_eV": 2.03, "highest_plasma_frequency_eV": 3.94, "resistivity_times_mean_free_path_along_best_axis_1e-16_ohm_m2": 12.1, "resistivity_times_mean_free_path_along_worst_axis_1e-16_ohm_m2": 34.9, "spin_polarisation_of_current_percent": 1}, "structure": {"cell": {"a": 3.972, "c": 16.081}, "sites": [["Ti", "2a", 0, 0, 0], ["Ti", "8g", 0, 0.5, 0.128], ["Zn", "4e", 0, 0, 0.2503], ["Ga", "2b", 0, 0, 0.5]], "relaxed_in": "r²SCAN", "starting_structure": "a calculated one from the Alexandria database"}, "ground_state": {"method": "r²SCAN", "program": "dft", "energy_above_hull_meV_per_atom": 12, "magnetic_order": "ferrimagnetic", "kind_of_order_is_decided_in_this_method": false}, "notes_on_the_results": {"notes": ["The plasma frequency is 3.94 eV in the ab plane and 2.03 along c, with a root mean square of 3.42.", "The resistivity times λ is 12.1 × 10⁻¹⁶ Ω m² in the ab plane and 34.9 along c, with a harmonic mean of 15.4.", "The mean plasma frequency is 2.44 eV for the majority spin and 2.41 eV for the minority spin, which add in squares. In these sums the two spins have 0.30 and 0.33 states per eV and atom, with root-mean-square velocities of 3.46 and 3.27 × 10⁵ m/s. With one relaxation time, the current's spin polarisation is 1%, in favour of the majority spin.", "The remaining notes are on the crystal's structure and ground state.", "The magnetic order is undecided, since the lowest states are too close to rank with confidence."]}, "run_times": {"this_property": ["r²SCAN single point with band energies, 7 runs (8 atoms, 784 k-points, spin-polarised): from 12 s (bands at 65 k-points) to 32 s (bands at 918 k-points) on 16 vCPUs (AMD EPYC), summing to 2.7 min.", "BoltzTraP2, band interpolation and Boltzmann transport, 4 runs (8 atoms): from 4 s (14 bands, 65 irreducible k-points) to 14 s (13 bands, 918 irreducible k-points) on 4 vCPUs (AMD EPYC), summing to 28 s.", "Together these used 45 vCPU-minutes."]}}